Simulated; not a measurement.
{"formula": "Sr3Fe2ScO9", "space_group": "P-3m1", "property": "electric field gradients and quadrupole couplings", "method": {"name": "r²SCAN+U (U = 2.5 eV on Fe)", "program": "dft", "known_error": "In our tests on 74 crystals, none a known magnet or with a U, 83 quadrupole couplings lay typically 10% from the measured ones, but small ones can be far off, and in four salts with nearly degenerate d orbitals Fe's Mössbauer splittings were mostly 1.6 to 3 times too large."}, "notes": ["The gradients are for atoms at rest. Vzz is the tensor's principal value of largest size. A coupling is the size of eQVzz/h, for the isotope's tabulated quadrupole moment Q (Stone, IAEA, INDC(NDS)-0833, 2021). A site's number counts its element's sites in the structure's order.", "The gradients are those of the magnetic state, whose order, uneven filling of the orbitals or slight distortion can give a site a gradient or an asymmetry that the structure's symmetry forbids. Where it makes a site's atoms differ, the largest is given. An NQR line leaves out the hyperfine field of that order, which would split it.", "The remaining notes are on the crystal's structure and ground state.", "r²SCAN+U can choose the wrong magnetic order, or give one to a crystal that really has none."], "caution": "Some of these results are doubtful; see the notes after them.", "structure": {"cell": {"a": 5.511, "c": 6.757}, "sites": [["Sr", "1a", 0, 0, 0], ["Sr", "2d", "1/3", "2/3", 0.3266], ["Fe", "2d", "1/3", "2/3", 0.8346], ["Sc", "1b", 0, 0, 0.5], ["O", "3e", 0.5, 0, 0], ["O", "6i", 0.1734, 0.8266, 0.678]], "relaxed_in": "r²SCAN+U (U = 2.5 eV on Fe)", "starting_structure": "a calculated one from the Alexandria database"}, "values": {"sites": {"Sr1": {"Vzz_1e21_V_per_m2": -0.06, "asymmetry": 0.0, "isotope": "87Sr", "quadrupole_coupling_size_MHz": 0.463, "highest_NQR_line_MHz": 0.077}, "Sr2": {"Vzz_1e21_V_per_m2": 0.16, "asymmetry": 0.0, "isotope": "87Sr", "quadrupole_coupling_size_MHz": 1.17, "highest_NQR_line_MHz": 0.195}, "Fe": {"Vzz_1e21_V_per_m2": 0.58, "asymmetry": 0.0}, "Sc": {"Vzz_1e21_V_per_m2": -0.46, "asymmetry": 0.0, "Vzz_axis": "along c", "isotope": "45Sc", "quadrupole_coupling_size_MHz": 2.46, "highest_NQR_line_MHz": 0.527}, "O1": {"Vzz_1e21_V_per_m2": 14.6, "asymmetry": 0.03, "isotope": "17O", "quadrupole_coupling_size_MHz": 9.06, "highest_NQR_line_MHz": 2.72}, "O2": {"Vzz_1e21_V_per_m2": 9.08, "asymmetry": 0.0, "isotope": "17O", "quadrupole_coupling_size_MHz": 5.62, "highest_NQR_line_MHz": 1.69}}}, "ground_state": {"method": "r²SCAN+U", "program": "dft", "energy_above_hull_meV_per_atom": 25, "magnetic_order": "ferromagnetic"}, "notes_on_the_results": {"notes": ["At Sr1, Sr2, Fe, O1 and O2, a coarser mesh of k-points may change the gradient by up to a quarter, or by 0.04 × 10²¹ V/m² where it is small.", "The remaining notes are on the crystal's structure and ground state.", "The Fe ions lie on a symmetry axis and, by a rough count from the net moment, may have their d level partly filled, and no run started from a Jahn–Teller distortion that alternates from ion to ion. So r²SCAN+U could have missed a gap that needs such a distortion, or an order of the orbitals or charges.", "The electrons with a U may settle in several states, and this is the lowest that a search found in this cell.", "The crystal comes out as a metal with its U, which suits insulators: a U favours moments, and an order of charges or orbitals that would open a gap can be missed."]}, "run_times": {"this_property": ["r²SCAN+U single point with electric field gradients, 2 runs (15 atoms, spin-polarised): 23 s (486 k-points) and 36 s (1,152 k-points) on 16 vCPUs (AMD EPYC)."]}}